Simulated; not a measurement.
{"formula": "Zr7Co2Pd2", "space_group": "Imm2", "property": "optical response and colour of a metal", "method": {"name": "r²SCAN", "program": "dft", "known_error": "In our tests on 21 metals, its reflectance near 633 nm missed the measured one by 4 percentage points in the median, but by 19 to 28 in copper, TiN and AuAl₂, and in an earlier test by 38 in VN."}, "notes": ["The spectrum is that of independent particles, without local fields or spin–orbit coupling. The free electrons' damping isn't calculated, but taken as 0.1 eV. The transitions between bands are smeared by 0.1 eV, and their lifetimes, which would smooth peaks and dips, are left out.", "A reflectance is a flat surface's at normal incidence, and the colour is that of its mirror reflection in daylight. They and ε are means over polarisations. The film is free-standing and has that mean ε, and the sunlight is AM1.5G. The sphere is far smaller than the wavelength, and a value for a range is a mean over photon energy.", "The lowest plasmon is taken as the first energy at which ε₁ rises through zero with an ε₂ under 2, or under 5 if that zero is sharp. The strongest peak of energy loss can lie far higher. Over 8 eV ε₁ often grazes zero, so the plasmon can be many eV wide, and another zero could have counted. Its energy hasn't been tested against measurement.", "The remaining notes are on the crystal's structure and ground state.", "r²SCAN puts the magnetic metals Cr, Fe and Co too low in energy beside many of their compounds, so one that has been made can seem unstable, most of all where that element is among its competing phases."], "structure": {"cell": {"a": 3.341, "b": 14.22, "c": 9.043}, "sites": [["Zr", "2a", 0, 0, 0], ["Zr", "4d", 0, 0.1318, 0.3938], ["Zr", "4d", 0, 0.3112, 0.6108], ["Zr", "4d", 0, 0.3717, 0.2558], ["Co", "4d", 0, 0.2286, 0.9125], ["Pd", "2a", 0, 0, 0.6188], ["Pd", "2b", 0, 0.5, 0.7583]], "relaxed_in": "r²SCAN", "starting_structure": "a calculated one from the Alexandria database"}, "values": {"unscreened_plasma_energy_of_free_electrons_eV": 2.38, "least_unscreened_plasma_energy_over_polarisations_eV": 1.66, "polarisation_of_plasmon_and_onset": "along a", "lowest_plasmon_eV": 14.76, "interband_onset_eV": null, "reflectance_percent": {"450 nm": 53, "550 nm": 56, "633 nm": 57, "650 nm": 58}, "permittivity_at_633_nm": {"ε1": -2.0, "ε2": 22}, "interband_ε2": {"0.5 eV": 95, "0.75 eV": 56, "1 eV": 38, "1.25 eV": 35, "1.5 eV": 31, "2 eV": 22, "3 eV": 16, "5 eV": 9.6}, "plasmonic_quality_−ε1/ε2_at_633_nm": 0.09, "colour_CIELAB": {"L*": 79, "a*": 0, "b*": 2, "C*": 2}, "sunlight_absorbed_by_an_opaque_piece_percent": 40, "daylight_through_a_10_nm_film_percent": 21, "width_of_hyperbolic_range_eV": 0.0, "absorption_of_a_small_sphere_in_water_um2_per_um3": {"400 to 700 nm": 14, "700 to 1350 nm": 4.5}, "mean_interband_ε2_from_800_to_2500_nm": 46}, "ground_state": {"method": "r²SCAN", "program": "dft", "energy_above_hull_meV_per_atom": 89, "magnetic_order": "none"}, "notes_on_the_results": {"notes": ["The free electrons' plasma energy is 2.38 eV (3.4 along a, 1.7 along b and 1.7 along c). The plasmon is given for light polarised along a, where the crystal conducts best. That polarisation's ε₁ first rises through zero at 1.92 eV, but with an ε₂ of 23 that is too damped to count as a plasmon. The lowest zero that is sharp, or has little loss, is the plasmon at 14.76 eV.", "For light polarised along a, the ε₂ of the transitions between bands is already over 1 at 0.3 eV, the lowest energy that is looked at, so no onset is given. A clear window, in which it stays under 1 just above the plasmon, is looked for only where the plasmon lies under 5 eV.", "At 633 nm, by axis, ε is 0.32 + 23i along a, −2.3 + 23i along b and −3.9 + 21i along c. Depending on the polarisation, it reflects 55% along a, 58% along b and 58% along c, a contrast of 3 points.", "The absorption of a small sphere of it in water has no strong, clear peak between 0.5 and 5 eV, but rises to 56 μm² per μm³ by 5 eV. The sphere's plasmon needs ε₁ near −3.5 and a small ε₂.", "From 1.02 eV to 1.65 eV, ε₁ is negative for one polarisation and positive for another, and that is the widest of several such stretches. But to count as hyperbolic it has to be larger in size than ε₂ in both, and no such range is 0.05 eV wide. Within that stretch it comes nearest at 1.15 eV, where ε is −3.2 + 34i along a, 1.1 + 33i along b and 3.6 + 38i along c."]}, "run_times": {"this_property": ["r²SCAN single point with independent-particle optics (11 atoms, 320 k-points, 160-point k-mesh for the optics, 197 bands, k·p interpolation between the k-points): 95 s on 4 vCPUs (AMD EPYC)."]}}